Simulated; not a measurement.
{"formula": "TlPuCl4", "space_group": "C2/c", "property": "refractive index and optical absorption", "method": {"name": "r²SCAN+rVV10 by independent particles, moved to HSE06's gap, without excitons, local fields, phonons or spin–orbit coupling", "program": "dft", "known_error": "We have no test on magnets, and in our tests on 54 other crystals with direct gaps over 1.2 eV, it missed the refractive index measured below the gap by 3% on average."}, "notes": ["Spin–orbit coupling, which is left out, splits a partly filled f shell, and may change the gap and this spectrum markedly.", "The onsets share the error of HSE06's gap. We have no test on such magnets, and in our tests on four magnetic dioxides of actinides HSE06 missed the measured gap by 0.3 eV on average.", "Coordinates of k are in the reciprocal axes of the conventional cell.", "The remaining notes are on the crystal's structure and ground state.", "A partly filled 5f shell has several states in r²SCAN, and a calculation can end in one that is up to 0.1 eV per atom above the lowest, with another gap and another ranking of the magnetic orders.", "r²SCAN puts the filled 5f levels of plutonium too high and the empty ones too low, so the real gap may be much wider than r²SCAN's, as it was by 1.5 to 2 eV in our tests of three dioxides.", "With spin–orbit coupling a gap in r²SCAN+rVV10 is usually too narrow, so it needn't be nearer the real one than the gap without.", "r²SCAN+rVV10 can choose the wrong magnetic order, or give one to a crystal that really has none."], "caution": "Some of these results are doubtful; see the notes after them.", "structure": {"cell": {"a": 16.21, "b": 6.609, "c": 7.153, "beta": 108.29}, "sites": [["Tl", "4e", 0, 0.2794, 0.25], ["Pu", "4c", 0.25, 0.25, 0], ["Cl", "8f", 0.0956, 0.0954, 0.9711], ["Cl", "8f", 0.183, 0.4122, 0.6253]], "relaxed_in": "r²SCAN+rVV10", "starting_structure": "a calculated one from the Alexandria database"}, "values": {"refractive_index_at_long_wavelengths": 1.81, "electronic_permittivity": 3.26, "refractive_index_at_589_nm": 1.84, "refractive_index_at_589_nm_by_polarisation": {"nearly perpendicular to the ab plane": 1.81, "along b": 1.83, "at 9° from a": 1.86}, "birefringence_at_long_wavelengths": 0.049, "birefringence_at_589_nm": 0.052, "abbe_number": 36, "onset_of_direct_absorption_at_1_per_μm_eV": 3.47, "onset_above_band_gap_eV": 0.04, "onset_of_direct_absorption_at_10_per_μm_eV": 5.91, "direct_absorption_at_589_nm_per_μm": 0, "efficiency_of_an_ideal_solar_cell_0.5_μm_thick_by_direct_absorption_percent": 1.0}, "ground_state": {"method": "r²SCAN+rVV10", "program": "dft", "energy_above_hull_meV_per_atom": 76, "magnetic_order": "ferromagnetic", "kind_of_order_is_decided_in_this_method": false}, "notes_on_the_results": {"notes": ["Every transition is moved up by 2.54 eV, which makes the least direct gap 3.46 eV, as in HSE06. The band gap in HSE06 is 3.43 eV, and without phonons nothing is absorbed between the two.", "The transition across r²SCAN+rVV10's least direct gap, at the zone-boundary point k = (1, 0, 0), is forbidden or nearly so: its Kane energy 2|p|²/m is under 0.01 eV. No transition at that point up to 3.0 eV higher has a mean Kane energy of 1 eV.", "Some polarisation reaches 1 per μm at 3.46 eV, and at 4.20 eV all of them do, a spread of 0.74 eV. The first polarisation lies along b and the last at 37° from a, 90° apart. In between, the strongest absorption falls back to 0.30 per μm, at 4.14 eV.", "Up to 10 eV, the mean ε₂, smoothed by 0.1 eV, has peaks of 0.21 at 4.2 eV, 1.5 at 6.6 eV and 5.4 at 9.1 eV.", "The shift exceeds the gap that it corrects, so the strength of the absorption near the edge is uncertain. Where that absorption is strong, the index is uncertain too, even at long wavelengths. In a magnet one shift for all transitions is crude, and those within an ion's own shell, which colour many such crystals, are missing. With Tl and Pu, spin–orbit coupling could lower the edge by anything from almost nothing to about 1.2 eV, and no value from this spectrum is corrected for that. If p, d or f levels of Tl and Pu form a band edge, spin–orbit coupling mixes them, which can brighten a weak or forbidden transition, though not one that parity forbids, and can shrink the spread between polarisations. r²SCAN+rVV10 misplaces the f levels of Pu, so the transitions from or to them are unreliable.", "The remaining notes are on the crystal's structure and ground state.", "The ground state's moments on plutonium are the spins alone, without the orbital moments that spin–orbit coupling brings. The real moments on plutonium, and their order, may be quite different, or they may vanish.", "The magnetic order is undecided, since the lowest states are too close to rank with confidence."]}, "run_times": {"this_property": ["HSE06 single point with band energies, 2 runs (12 atoms, 30 k-points, bands at 5 k-points, spin-polarised): 7.7 to 8.9 min each on 16 vCPUs (Intel Xeon).", "PBEsol+U single point, 2 runs (12 atoms, 9 k-points, spin-polarised): 14 to 33 s each on 4 vCPUs (Intel Xeon).", "PBEsol+U search for the lowest filling of the orbitals (12 atoms, 9 k-points, spin-polarised, light settings): 59 s on 4 vCPUs (Intel Xeon).", "r²SCAN+rVV10 single point with independent-particle optics, 2 runs (12 atoms, 120 k-points, spin-polarised): 5.0 min (1 k-point for the optics, 44 empty bands) and 16 min (88 empty bands, k·p interpolation between the k-points) on 16 vCPUs (Intel Xeon).", "Together these used 10 vCPU-hours."]}}